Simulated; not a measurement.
{"formula": "TiMnFeGa", "space_group": "F-43m", "property": "band gap", "method": {"name": "HSE06, without phonons or spin–orbit coupling", "program": "dft", "known_error": "In our tests HSE06 closed several narrow gaps, of up to 0.3 eV, and an optical one of 0.75 eV. A zero can also be false where the real crystal has a lower symmetry."}, "notes": ["The remaining notes are on the crystal's structure and ground state.", "r²SCAN puts the magnetic metals Cr, Fe and Co too low in energy beside many of their compounds, so one that has been made can seem unstable, most of all where that element is among its competing phases.", "r²SCAN can give a metal moments that are too large, or that the real one lacks, and can choose the wrong order."], "structure": {"cell": {"a": 6.027}, "sites": [["Ti", "4a", 0, 0, 0], ["Mn", "4c", 0.25, 0.25, 0.25], ["Fe", "4d", 0.75, 0.75, 0.75], ["Ga", "4b", 0.5, 0.5, 0.5]], "relaxed_in": "r²SCAN", "starting_structure": "a calculated one from the Open Quantum Materials Database"}, "values": {"band_gap_eV": 0.0}, "ground_state": {"method": "r²SCAN", "program": "dft", "energy_above_hull_meV_per_atom": 37, "band_gap_eV": 0.0, "magnetic_order": "ferrimagnetic"}, "notes_on_the_results": {"notes": ["Neither spin has a gap at the Fermi level in HSE06."]}, "run_times": {"this_property": ["HSE06 single point with band energies (4 atoms, 7×7×7 k-mesh, bands at 8 k-points, spin-polarised): 33 s on 16 vCPUs (AMD EPYC).", "HSE06 single point (4 atoms, 7×7×7 k-mesh, spin-polarised): 20 s on 16 vCPUs (AMD EPYC).", "Together these used 14 vCPU-minutes."]}}